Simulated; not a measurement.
{"formula": "CuHPO4", "space_group": "R-3", "property": "orbital make-up of the electronic states", "method": {"name": "r²SCAN+U (U = 3 eV on Cu), with Löwdin's projections of the states", "program": "our DFT code", "known_error": "In our tests on eleven compounds of Cr to Ni, VASP's U, which acts on other orbitals than our DFT code's, gave the d states 1 to 9 points more of the valence edge, in one made the lowest empty state another band's, and moved the d states' centre up by up to 0.4 eV and the anion's p down by up to 0.6 in the five where those were compared, while another choice of orbitals often changes a share by 10 to 60% of itself."}, "notes": ["Our DFT code projects the states on free atoms' orbitals, made orthogonal by Löwdin's method, and our own script averages over energy, so counts and shares are approximate.", "A shell's centre is the mean energy of the middle 80% of its filled states, over all its element's atoms, and its marks are the means around their 10% and 90% points. Its count includes its share of the bonds, so a formally empty shell has one too.", "What a shell has below the lowest energy that is counted, as in the 2s bands of N, O and F, is left out, so its count can be short.", "Energies are from the valence-band top, and states are counted down to −12 eV. A shell may have gaps between its marks, so its centre is a mean and needn't be a level. Weight in a distant band can pull a mark far out, and the centre too.", "The U lowers the filled states of the shell that it acts on and raises the empty ones, so these figures depend on its size.", "The shares of the highest filled and the lowest empty state are means over any states that are degenerate with them. Those within 0.3 eV can differ, since a flatter band nearby can outweigh that state.", "The rest of the states lies in shells that aren't named, such as most elements' outer s, or in no orbital, as between the atoms. Most metals' empty p shells aren't projected on, so their neighbours' counts and shares take in part of that weight.", "The remaining notes are on the crystal's structure and ground state.", "In our tests on ten oxides and oxychlorides of divalent Cu, the gap in r²SCAN with a U missed measured ones by 0.4 eV on average, and was from 1.0 too narrow to 0.4 too wide.", "r²SCAN+U can choose the wrong magnetic order, or give one to a crystal that really has none."], "caution": "The crystal's structure or ground state is in some doubt; see the notes after the results.", "structure": {"cell": {"a": 16.04, "c": 6.677}, "sites": [["Cu", "18f", 0.0111, 0.2636, 0.1779], ["H", "18f", 0.0243, 0.8584, 0.2952], ["P", "18f", 0.0661, 0.4996, 0.2494], ["O", "18f", 0.0079, 0.6061, 0.7202], ["O", "18f", 0.0246, 0.5647, 0.3097], ["O", "18f", 0.046, 0.1781, 0.7256], ["O", "18f", 0.0846, 0.2338, 0.3638]], "relaxed_in": "r²SCAN+U (U = 3 eV on Cu)", "starting_structure": "a measured one from the Crystallography Open Database"}, "values": {"filled_shells": {"Cu 3d": {"electrons_per_atom": 9.2, "centre_eV": -3.03, "lower_mark_eV": -5.4, "upper_mark_eV": -1.2}, "H 1s": {"electrons_per_atom": 0.4, "centre_eV": -7.48, "lower_mark_eV": -9.1, "upper_mark_eV": -3.9}, "P 3p": {"electrons_per_atom": 1.1, "centre_eV": -5.41, "lower_mark_eV": -7.5, "upper_mark_eV": -2.4}, "O 2p": {"electrons_per_atom": 5.1, "centre_eV": -3.16, "lower_mark_eV": -7.2, "upper_mark_eV": -0.5}}, "shares_within_0.3_eV_of_the_valence_band_top_percent": {"O 2p": 82, "Cu 3d": 16, "the rest": 2}, "shares_within_0.3_eV_of_the_conduction_band_bottom_percent": {"Cu 3d": 71, "O 2p": 22, "P 3p": 1, "the rest": 6}, "shares_of_the_highest_filled_state_percent": {"O 2p": 78, "Cu 3d": 19, "the rest": 3}, "shares_of_the_lowest_empty_state_percent": {"Cu 3d": 74, "O 2p": 17, "P 3p": 1, "the rest": 7}, "other_spins_edge_below_the_valence_band_top_eV": 0.03, "other_spins_edge_above_the_conduction_band_bottom_eV": 0.12, "top_and_bottom_have_opposite_spins": true}, "ground_state": {"method": "r²SCAN+U", "program": "our DFT code", "energy_above_hull_meV_per_atom": 0, "magnetic_order": "ferrimagnetic", "kind_of_order_is_decided_in_this_method": false}, "notes_on_the_results": {"notes": ["The remaining notes are on the crystal's structure and ground state.", "The magnetic order is undecided, since the lowest states are too close to rank with confidence.", "The electrons with a U may settle in several states, and this is the lowest that a search found in this cell."]}, "run_times": {"this_property": ["Our DFT code, r²SCAN+U single point with density of states (42 atoms, 4×4×4 k-mesh, 9×9×9 k-mesh for the density of states, spin-polarised): 21 min on 16 vCPUs (AMD EPYC)."]}}